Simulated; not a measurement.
{"step": "Ru(cod)* → Ru* + cod*", "abbreviations": {"cod": "1,5-cyclooctadiene, C8H12"}, "face": "Ru(0001)", "about": "Part of a network of reactions for the thermal atomic layer deposition of Ru on itself. The slab was cut from the crystal at rev-vdW-DF2's lattice (a = 2.711, c = 4.276 Å), and is 6.4 Å thick, with its lowest 50% of atoms held. In rev-vdW-DF2's tests of this slab with Cl, CO and an adatom, a finer k-mesh than the energies' moved an energy of adsorption by up to 0.01 eV (0.5%), a wider cell (where the site was the same) by 0.01 eV (0.6%), and more held layers by 0.07 eV (3.3%), where the percentages are of those energies' mean size.", "method": "Plane-wave PAW DFT in our DFT code. rev-vdW-DF2 made the structures and vibrations, from starts that learned potentials proposed, and r²SCAN+rVV10, optB88-vdW and RPBE are single points on those structures. optB88-vdW is close kin to rev-vdW-DF2, so their agreement shows little, and RPBE has no dispersion, so it binds large fragments too weakly. A star marks what is adsorbed. Each fragment is alone in its cell on a clean face, where a film that grows is crowded and rough. Energies are electronic, with no zero-point energy unless they say so. The slab is Ru64, with its lowest 32 atoms held, in a cell of 1.02 nm² by 25 Å, with a dipole correction. Its k-mesh is 2×2 shifted for structures and 3×3 shifted for energies, which are extrapolated from a Gaussian smearing of 0.2 eV. Each energy had a search for lower electronic states. rev-vdW-DF2's also tested for a magnet, and the other methods have spin only where it found one. Wavenumbers are with the slab held still, so by the reduced mass the stretch of a bond to one of its atoms is too low, by up to about half where that atom is much the lighter. Reactants and products are each at their lowest found, and apart, from runs that aren't among those timed here. Atoms count as bonded within 1.22 times the sum of their covalent radii plus 0.1 Å, and hollows of different stacking aren't told apart.", "search": "The learned potential PET-MAD began 64 scans, and refined the lowest. Another learned potential climbed from 32 copies of the lowest tops. DFT tried 3 of the lowest paths, and a lower one may exist. Moves between sites and conformers are taken to be faster than the step. One calculator jumped between all these structures, which is the likely cause of any warning on its trajectory's energy.", "known_errors": ["Against 15 barriers of small molecules on Ru, Rh, Ir and NiAl, derived from measurements (three are those of functionals that match molecular beams, one of them RPBE), the mean absolute error was 0.41 eV (46% of the mean size) in rev-vdW-DF2, 0.50 (55%) in r²SCAN+rVV10, 0.35 (39%) in optB88-vdW and 0.16 (18%) in RPBE. On average rev-vdW-DF2 put the 7 from the gas 0.56 eV (77%) too low, the 5 splittings on the surface 0.29 eV (31%) too low and the 3 recombinations 0.28 eV (22%) too high. In rev-vdW-DF2, 29 differences between them of over 0.2 eV (0.87 on average) were 58% off, and 86% had the right sign. So rev-vdW-DF2 missed our pass mark (0.2 eV and 25%, with differences under 50% off and 85% right in sign). RPBE met it. Trends between faces are barely tested. No measured case had a halogen, a precursor or a large ligand, or was on Mo or a silicide.", "In all 26 whole reactions that were checked against tabulated enthalpies (of metal halides, carbonyls and RuO₄), all four methods put the way from the gaseous precursor to the film too far uphill, by a mean 1.6 to 1.9 eV a molecule (47% to 57% of the mean size). Their spread doesn't show this error, and how it's shared among the steps is unknown.", "A random 162 steps were searched again on PET-MAD alone, about three times as hard and from another seed. In rev-vdW-DF2 its top was over 0.1 eV lower (about 14% of a typical barrier) in 24, and that much higher in 11. Only 10 of the lower ones were converged saddles that lead to the products, and those were at most 0.5 eV lower.", "As a test of the program alone, VASP made r²SCAN+rVV10 single points on the same structures for 1099 steps of smaller fragments without spin. Its barriers differed from our DFT code's by a mean 0.004 eV (0.6% of their mean size), and by at most 0.03."], "outcome": "The top is a saddle that was converged on DFT's forces, with a negative curvature along its mode. DFT relaxations from its two sides gave the structures before and after it. Those could stop at 0.05 eV/Å, so either may be a shelf and no true minimum. It's the highest point of a path of several stages, not all of which DFT followed.", "top_above_the_reactants_eV": {"rev-vdW-DF2": 1.4, "r²SCAN+rVV10": 1.44, "optB88-vdW": 1.39, "RPBE": 1.55, "range": "0.16 eV, 11% of their mean size (0.05 eV without RPBE)"}, "reaction_energy_eV": {"rev-vdW-DF2": -0.14, "r²SCAN+rVV10": -0.27, "optB88-vdW": 0.1, "RPBE": 0.63, "range": "0.90 eV, 316% of their mean size (0.37 eV without RPBE)", "signs": "differ"}, "rates": {"about": "By transition-state theory, at kT/h over the highest in free energy of the top and the two sides, with no tunnelling, diffusion or count of equivalent paths. Where two fragments meet, a constant is per site, and is to be multiplied by both coverages. The adsorbate's atoms vibrate harmonically on a rigid slab, with imaginary modes and those under 50 cm⁻¹ raised to that, which understates the entropy of what is loosely bound.", "°C": [200, 300, 400], "forward": {"rev-vdW-DF2_zero_point_change_to_the_top_eV": -0.05, "rev-vdW-DF2_prefactor_over_the_top_at_300_°C_per_s": "4.4e+12", "log10_rate_constant_per_s": {"rev-vdW-DF2": [-1.8, 0.7, 2.5], "r²SCAN+rVV10": [-2.1, 0.5, 2.3], "optB88-vdW": [-1.7, 0.8, 2.6], "RPBE": [-3.3, -0.5, 1.5], "range": [1.6, 1.3, 1.1], "range_without_RPBE": [0.4, 0.3, 0.3]}}, "backward": {"rev-vdW-DF2_zero_point_change_to_the_top_eV": 0.06, "rev-vdW-DF2_prefactor_over_the_top_at_300_°C_per_s": "6.0e+13", "log10_rate_constant_per_s": {"rev-vdW-DF2": [-3.3, -0.3, 1.9], "r²SCAN+rVV10": [-5.1, -1.7, 0.6], "optB88-vdW": [-0.7, 1.9, 3.7], "RPBE": [3.3, 5.2, 6.5], "range": [8.4, 6.9, 5.9], "range_without_RPBE": [4.4, 3.6, 3.1]}}}, "in_rev-vdW-DF2": {"apart": {"Ru(cod)*": "Ru to 3 Ru", "Ru*": "Ru to 3 Ru", "cod*": "C to 2 Ru (×4); H to 1 Ru (×4)"}, "along_the_path": {"before": {"eV_against_the_top_on_the_structures_mesh": -0.94, "parting_Ru1–C2_Å": 2.14, "bonded": "Ru to 3 Ru; C to 2 Ru (×2); H to 1 Ru (×2)"}, "top": {"eV_against_the_top_on_the_structures_mesh": 0.0, "parting_Ru1–C2_Å": 3.38, "bonded": "Ru to 3 Ru; C to 2 Ru (×2); H to 1 Ru (×2)"}, "after": {"eV_against_the_top_on_the_structures_mesh": -0.15, "parting_Ru1–C2_Å": 4.92, "bonded": "Ru to 3 Ru; C to 2 Ru (×2); H to 1 Ru (×2)"}}, "at_the_top": {"bonds_to_the_slab_Å": {"Ru1–Ru(s)": [2.37, 2.38, 2.4], "C12–Ru(s)": [2.18, 2.43], "H13–Ru(s)": [1.94], "C14–Ru(s)": [2.19, 2.46], "H15–Ru(s)": [1.91]}, "own_bonds_Å": {"C2–C4": 1.34, "C4–C6": 1.51, "C6–C9": 1.56, "C9–C12": 1.52, "C12–H13": 1.16, "C12–C14": 1.45, "C14–H15": 1.16, "C14–C16": 1.53, "C2–C19": 1.5, "C16–C19": 1.53}, "bader_charge_e": -0.35, "bader_charges_e": {"Ru1": -0.05, "C2": -0.07, "C4": -0.03, "C6": 0.04, "C9": 0.03, "C12": -0.18, "C14": -0.18, "C16": 0.05, "C19": 0.01}, "work_function_eV": {"clean": 5.3, "with_it": 4.11}, "d_band_centre_of_the_bonded_atoms_when_clean_eV": -1.46, "largest_move_of_a_slab_atom_Å": 0.2, "wavenumbers_cm-1": "55i 49 73 93 96 104 152 171 192 199 217 266 293 337 364 456 534 586 647 671 715 786 813 862 926 949 960 964 982 991 1017 1083 1141 1149 1162 1191 1223 1247 1259 1285 1293 1300 1329 1347 1369 1384 1399 1407 1418 1441 1648 2263 2306 2629 2878 2904 2905 2927 2935 2948 2987 3015 3051", "structure_Å": "Ru1 0.00 0.00 1.76; C2 -1.83 -0.38 4.58; H3 -1.16 0.32 5.08; C4 -1.77 -1.66 4.98; H5 -1.04 -1.88 5.77; C6 -2.50 -2.85 4.43; H7 -3.59 -2.75 4.55; H8 -2.21 -3.74 5.01; C9 -2.17 -3.10 2.93; H10 -1.24 -2.56 2.69; H11 -1.95 -4.17 2.76; C12 -3.28 -2.71 1.97; H13 -4.03 -3.60 1.92; C14 -4.02 -1.46 2.00; H15 -5.15 -1.69 1.88; C16 -4.00 -0.37 3.07; H17 -4.55 -0.76 3.95; H18 -4.64 0.45 2.68; C19 -2.71 0.29 3.56; H20 -2.11 0.57 2.66; H21 -2.99 1.27 3.98; Ru(s) 1.47 0.89 0.12; Ru(s) 0.01 -1.68 0.09; Ru(s) -1.45 0.89 0.08; Ru(s) -4.05 -3.92 0.01; Ru(s) -2.77 -1.56 0.19; Ru(s) -5.45 -1.51 0.00"}}, "run_times": ["a search for a fragment's poses with the learned potential PET-MAD (85 atoms): 597 s on 16 vCPUs (Intel Xeon).", "a search for a step's saddles with the learned potential PET-MAD (85 atoms): 4,388 s on 16 vCPUs (AMD EPYC).", "rev-vdW-DF2 search for a saddle and its ends in our DFT code, with the learned potential PET-MAD choosing the steps (85 atoms): 1,265 s on 16 vCPUs (AMD EPYC).", "rev-vdW-DF2 relaxation of a slab in our DFT code (64 atoms): 29 s on 16 vCPUs (AMD EPYC).", "rev-vdW-DF2 single point on a slab in our DFT code, with a search for lower electronic states, 3 runs (64 to 85 atoms): 18 to 461 s each on 16 vCPUs (AMD EPYC, Intel Xeon).", "r²SCAN+rVV10 single point on a slab in our DFT code, with a search for lower electronic states, 2 runs (64 to 85 atoms): 115 to 159 s each on 16 vCPUs (AMD EPYC).", "optB88-vdW single point on a slab in our DFT code, with a search for lower electronic states, 2 runs (64 to 85 atoms): 35 to 137 s each on 16 vCPUs (AMD EPYC, Intel Xeon).", "RPBE single point on a slab in our DFT code, with a search for lower electronic states, 2 runs (64 to 85 atoms): 31 to 91 s each on 16 vCPUs (AMD EPYC, Intel Xeon).", "searches for saddles and their ends with a learned potential, and not DFT (85 atoms): 27 s on one shared H100.", "rev-vdW-DF2 force constants of an adsorbate by finite differences in our DFT code, 4 runs (85 atoms): 500 to 1,394 s each on 16 vCPUs (AMD EPYC, Intel Xeon)."]}